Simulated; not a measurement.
{"material": "GaN with Zn on 16.7% of the cation sites and Ta on 8.33% of the cation sites, stress-free", "wanted": "its permittivity, stiffness and piezoelectric constants", "series": ["GaN with 8 X on cation sites and 4 Ta on cation sites, in a cell of 48 formula units, stress-free: the element X changes", "GaN with 8 Zn on cation sites and 4 X on cation sites, in a cell of 48 formula units, stress-free: the element X changes", "GaN with 2n Zn on cation sites and n Ta on cation sites, in a cell of 48 formula units, stress-free: the number n changes"], "method": "Plane-wave PAW DFT in our DFT code, at 0 K, in a neutral periodic cell of 48 formula units, Ga36Zn8Ta4N48, with a smooth cutoff centred at 570 eV (510 in HSE06). Structures were searched with the learned potential PET-MAD, and relaxed on the forces of r²SCAN+rVV10. The cations are in one fixed quasi-random arrangement. The cell's a and c are relaxed, and it keeps its hexagonal shape. Values in r²SCAN, PBEsol, LDA and HSE06 are each relaxed again in that functional, on its own lattice. Gaps are between the last filled and the first empty level on four k-points that include Γ, after a search for lower electronic states. Optical permittivities and Born charges are by perturbation theory, on k-points that our DFT code refines. The ions' harmonic response, the stiffness and the Berry phases are by finite differences on a shifted 2×2×2 k-mesh, and in HSE06 on those four points.", "definitions": "Permittivities are relative and at fixed strain, stiffnesses are at fixed field, and piezoelectric constants are the proper ones. All are those of one domain, with no part from moving walls, hopping defects or a change of phase. Axis 3 is c, from a cation to the anion that it bonds along c, and the tensors are averaged about it. d33f = e33/C33 and e31f = e31 − e33·C13/C33 are a clamped film's, kt² = e33²/(e33² + ε₀·ε33·C33), and the sound speed is the longitudinal one at open circuit. The effective polar frequency is that at which one vibration with all the Born charges' strength would give the ions' part of the permittivity. The shifts are means along axis 3, for a field or a strain along it, and linearity is tested only there. Coordinations are Hoppe's effective ones.", "known_errors": ["Mean errors of r²SCAN+rVV10 against measurements at room temperature, with marks that were set beforehand: undoped wurtzites' stiffness, 5% on 15 values (mark 10%); undoped wurtzites' piezoelectric constants, 17% on 6 values (mark 20%); undoped wurtzites' static permittivity, 8% on 5 values (mark 15%); d33 in wurtzite alloys other than AlScN, 57% on 4 values (mark 30%), which misses; their gain in d33, 37% on 6 changes with doping (mark 50%); wurtzites' optical permittivity, 12% on 11 values (mark 10%) and 37% on 5 changes with doping (mark 50%), which misses.", "For GaN alone, the sizes were off by these amounts: static permittivity +0 to +1% (2 values); stiffness −2 to +5% (5 values); optical permittivity +1% (1 value).", "Most alloys' measured values are films' or resonators', and laboratories differ by up to about half, so that error may not all be the method's. Strained films, GaN's piezoelectric constants and hosts other than AlN, GaN and ZnO weren't checked against measurements.", "Against denser k-meshes, in three alloys, the semilocal permittivities, stiffnesses and e33 moved by 0.2% at most, and the shears' e by under 2%.", "In 8 polar cells VASP, along our DFT code's patterns of shifts, differed on average by 12.6% in the ions' part of ε33, 1.2% in e33 and 0.3% in C33.", "In 12 nitride alloys, the standard deviation between two or three quasi-random arrangements was 0 to 8% in e33, 1 to 12% in d33f and 0 to 5% in ε33."], "phases": {"wurtzite": {"static_permittivity_33": {"r²SCAN+rVV10": 11.79, "r²SCAN": 11.91, "PBEsol": 12.62, "LDA": 12.12, "HSE06": 11.55}, "static_permittivity_11": {"r²SCAN+rVV10": 10.53, "r²SCAN": 10.62, "PBEsol": 11.23, "LDA": 10.82, "HSE06": 10.23}, "optical_permittivity_33": {"r²SCAN+rVV10": 6.01, "r²SCAN": 5.99, "PBEsol": 6.61, "LDA": 6.45, "HSE06": 5.56}, "optical_permittivity_11": {"r²SCAN+rVV10": 5.8, "r²SCAN": 5.78, "PBEsol": 6.36, "LDA": 6.21, "HSE06": 5.38}, "e33_C_per_m2": {"r²SCAN+rVV10": 0.9, "r²SCAN": 0.82, "PBEsol": 0.87, "LDA": 0.95, "HSE06": 0.85}, "e31_C_per_m2": {"r²SCAN+rVV10": -0.37, "r²SCAN": -0.33, "PBEsol": -0.37, "LDA": -0.4, "HSE06": -0.33}, "e15_C_per_m2": {"r²SCAN+rVV10": -0.25, "r²SCAN": -0.22, "PBEsol": -0.24, "LDA": -0.26, "HSE06": -0.22}, "d33_pm_per_V": {"r²SCAN+rVV10": 3.7, "r²SCAN": 3.3, "PBEsol": 3.8, "LDA": 3.9, "HSE06": 3.4}, "d31_pm_per_V": {"r²SCAN+rVV10": -1.7, "r²SCAN": -1.5, "PBEsol": -1.7, "LDA": -1.8, "HSE06": -1.5}, "d15_pm_per_V": {"r²SCAN+rVV10": -3.1, "r²SCAN": -2.6, "PBEsol": -3.0, "LDA": -3.2, "HSE06": -2.6}, "d33f_pm_per_V": {"r²SCAN+rVV10": 2.64, "r²SCAN": 2.44, "PBEsol": 2.69, "LDA": 2.74, "HSE06": 2.51}, "e31f_C_per_m2": {"r²SCAN+rVV10": -0.65, "r²SCAN": -0.58, "PBEsol": -0.63, "LDA": -0.7, "HSE06": -0.59}, "thickness_coupling_kt2_percent": {"r²SCAN+rVV10": 2.2, "r²SCAN": 1.9, "PBEsol": 2.1, "LDA": 2.4, "HSE06": 2.0}, "C33_GPa": {"r²SCAN+rVV10": 342, "r²SCAN": 338, "PBEsol": 324, "LDA": 347, "HSE06": 337}, "C11_GPa": {"r²SCAN+rVV10": 320, "r²SCAN": 317, "PBEsol": 303, "LDA": 323, "HSE06": 321}, "C12_GPa": {"r²SCAN+rVV10": 134, "r²SCAN": 129, "PBEsol": 127, "LDA": 138, "HSE06": 129}, "C13_GPa": {"r²SCAN+rVV10": 105, "r²SCAN": 101, "PBEsol": 100, "LDA": 109, "HSE06": 101}, "C44_GPa": {"r²SCAN+rVV10": 82, "r²SCAN": 83, "PBEsol": 77, "LDA": 81, "HSE06": 86}, "sound_speed_along_c_km_per_s": {"r²SCAN+rVV10": 7.29, "r²SCAN": 7.26, "PBEsol": 7.1, "LDA": 7.26, "HSE06": 7.26}, "gap_eV": {"r²SCAN+rVV10": 1.67, "r²SCAN": 1.68, "PBEsol": 1.26, "LDA": 1.4, "HSE06": 2.59}, "lattice_constants_A": {"r²SCAN+rVV10": [3.214, 5.204], "r²SCAN": [3.222, 5.216], "PBEsol": [3.218, 5.212], "LDA": [3.187, 5.166], "HSE06": [3.225, 5.211]}, "what_explains_them_in_r²SCAN+rVV10": {"c_over_a": 1.619, "mean_u": 0.3772, "least_and_most_buckling_of_a_column_A": [0.56, 0.7], "volume_per_cation_site_A3": 23.28, "density_g_per_cm3": 6.582, "by_element": {"Ga": {"coordination": 3.9, "bond_A": 1.945, "bader_charge_e": 1.66, "born_charge_11_33_e": [2.71, 2.82], "shift_against_N_pm_per_MV_per_cm": 0.27, "shift_against_N_pm_per_percent_of_strain": 0.88}, "Zn": {"coordination": 3.9, "bond_A": 2.021, "bader_charge_e": 1.12, "born_charge_11_33_e": [1.91, 2.09], "shift_against_N_pm_per_MV_per_cm": 0.29, "shift_against_N_pm_per_percent_of_strain": 1.1}, "Ta": {"coordination": 4.0, "bond_A": 1.946, "bader_charge_e": 2.5, "born_charge_11_33_e": [3.69, 4.24], "shift_against_N_pm_per_MV_per_cm": 0.18, "shift_against_N_pm_per_percent_of_strain": 1.25}, "N": {"coordination": 3.9, "bond_A": 1.958, "bader_charge_e": -1.64, "born_charge_11_33_e": [-2.66, -2.82]}}, "largest_shear_stress_that_the_held_shape_leaves_GPa": 0.4, "effective_polar_frequency_11_33_per_cm": [524, 502], "ions'_part_of_the_permittivity_33": {"linear": 5.78, "between fields of ±1 MV/cm": 5.78}, "with_the_ions_clamped": {"e33_C_per_m2": -0.93, "C33_GPa": 440}, "ions'_part_of_e33_C_per_m2": {"linear": 1.84, "between strains of ±0.5%": 1.84}}}}, "changes": {"from": "GaN, stress-free", "the wurtzite phase's static permittivity along c": {"r²SCAN+rVV10": 1.25, "r²SCAN": 1.28, "PBEsol": 1.43, "LDA": 1.42, "HSE06": 1.27, "methods_agree_on_the_sign": "yes"}, "the wurtzite phase's e33, in C/m²": {"r²SCAN+rVV10": 0.11, "r²SCAN": 0.09, "PBEsol": 0.12, "LDA": 0.14, "HSE06": 0.08, "methods_agree_on_the_sign": "yes"}, "the wurtzite phase's d33 with its plane clamped, in pm/V": {"r²SCAN+rVV10": 0.68, "r²SCAN": 0.62, "PBEsol": 0.73, "LDA": 0.76, "HSE06": 0.59, "methods_agree_on_the_sign": "yes"}, "the wurtzite phase's thickness coupling kt², in %": {"r²SCAN+rVV10": 0.6, "r²SCAN": 0.5, "PBEsol": 0.6, "LDA": 0.7, "HSE06": 0.4, "methods_agree_on_the_sign": "yes"}, "the wurtzite phase's C33, in GPa": {"r²SCAN+rVV10": -62, "r²SCAN": -61, "PBEsol": -58, "LDA": -62, "HSE06": -64, "methods_agree_on_the_sign": "yes"}}, "r²SCAN+rVV10_structure_of_the_wurtzite_phase": {"cell_A": [[9.643, 0.0, 0.0], [0.0, 11.134, 0.0], [0.0, 0.0, 10.408]], "fractional_positions": {"Ga": "0.0000 0.9998 0.9980; 0.1634 0.2487 0.0003; 0.9969 0.1667 0.2477; 0.1577 0.4117 0.2517; 0.0000 0.0018 0.4998; 0.1633 0.2514 0.4931; 0.9936 0.1660 0.7523; 0.1592 0.4176 0.7537; 0.9975 0.4993 0.0008; 0.0015 0.6615 0.2523; 0.1662 0.9246 0.2535; 0.9973 0.4969 0.5009; 0.1597 0.7551 0.4975; 0.9942 0.6635 0.7521; 0.1615 0.9209 0.7571; 0.3333 0.1679 0.2532; 0.5016 0.4081 0.2542; 0.5020 0.2496 0.4945; 0.3344 0.4910 0.9980; 0.5056 0.7545 0.9886; 0.5004 0.9321 0.2548; 0.5028 0.7558 0.4983; 0.5059 0.9206 0.7541; 0.8295 0.2473 0.9998; 0.6681 0.1663 0.2490; 0.6685 0.0011 0.4996; 0.8332 0.2505 0.4986; 0.6721 0.1656 0.7531; 0.8320 0.4151 0.7509; 0.6661 0.4961 0.9941; 0.8396 0.7526 0.9916; 0.8344 0.9242 0.2513; 0.6688 0.4925 0.5048; 0.8385 0.7539 0.5018; 0.6745 0.6634 0.7514; 0.8341 0.9186 0.7529", "Zn": "0.1591 0.7549 0.9963; 0.3337 0.9975 0.0017; 0.5061 0.2481 0.0018; 0.3323 0.0006 0.4968; 0.5055 0.4155 0.7563; 0.3321 0.4910 0.4993; 0.6672 0.0017 0.9998; 0.8388 0.4107 0.2525", "Ta": "0.3329 0.1676 0.7452; 0.3306 0.6666 0.2484; 0.3330 0.6662 0.7505; 0.6707 0.6670 0.2461", "N": "0.0004 0.9996 0.1877; 0.1659 0.2487 0.1874; 0.9984 0.1661 0.4368; 0.1585 0.4157 0.4364; 0.9993 0.0017 0.6871; 0.1622 0.2523 0.6866; 0.9993 0.1677 0.9381; 0.1645 0.4159 0.9402; 0.0046 0.5032 0.1860; 0.1672 0.7506 0.1966; 0.9986 0.6651 0.4398; 0.1592 0.9154 0.4388; 0.9985 0.4998 0.6892; 0.1644 0.7504 0.6882; 0.9959 0.6608 0.9359; 0.1614 0.9202 0.9375; 0.3324 0.0019 0.1961; 0.4997 0.2476 0.1958; 0.3315 0.1739 0.4412; 0.5064 0.4164 0.4387; 0.3335 0.9976 0.6953; 0.5026 0.2445 0.6848; 0.3268 0.1729 0.9267; 0.5002 0.4208 0.9460; 0.3310 0.4990 0.1919; 0.4997 0.7514 0.1865; 0.3332 0.6744 0.4341; 0.5070 0.9148 0.4392; 0.3233 0.5049 0.6945; 0.5032 0.7471 0.6860; 0.3385 0.6616 0.9369; 0.5002 0.9120 0.9346; 0.6679 0.9990 0.1949; 0.8326 0.2444 0.1858; 0.6687 0.1659 0.4394; 0.8330 0.4164 0.4443; 0.6690 0.9990 0.6867; 0.8343 0.2505 0.6867; 0.6721 0.1681 0.9331; 0.8334 0.4156 0.9392; 0.6600 0.5059 0.1880; 0.8377 0.7500 0.1879; 0.6686 0.6656 0.4338; 0.8347 0.9162 0.4390; 0.6721 0.5032 0.6887; 0.8339 0.7514 0.6873; 0.6704 0.6664 0.9410; 0.8397 0.9138 0.9367"}}, "run_times": ["one phase's search with PET-MAD, and its r²SCAN+rVV10 relaxations in our DFT code, 2 runs (96 atoms): 206 to 241 s each on 8 vCPUs (AMD EPYC 9755, Intel Xeon).", "r²SCAN+rVV10 relaxations and responses to fields and strains, for 1 phase, in our DFT code (96 atoms): 2,658 s on 16 vCPUs (AMD EPYC).", "the phases relaxed again in r²SCAN, in our DFT code, with steps from PET-MAD (96 atoms): 62 s on 8 vCPUs (AMD EPYC).", "r²SCAN relaxations and responses to fields and strains, for 1 phase, in our DFT code (96 atoms): 3,010 s on 16 vCPUs (Intel Xeon).", "the phases relaxed again in PBEsol, in our DFT code, with steps from PET-MAD (96 atoms): 358 s on 8 vCPUs (Intel Xeon).", "PBEsol relaxations and responses to fields and strains, for 1 phase, in our DFT code (96 atoms): 2,014 s on 16 vCPUs (AMD EPYC).", "the phases relaxed again in LDA, in our DFT code, with steps from PET-MAD (96 atoms): 35 s on 8 vCPUs (AMD EPYC).", "LDA relaxations and responses to fields and strains, for 1 phase, in our DFT code (96 atoms): 2,572 s on 16 vCPUs (Intel Xeon).", "HSE06 relaxations and responses to fields and strains, for 1 phase, in our DFT code (96 atoms): 14,346 s on 16 vCPUs (Intel Xeon)."]}